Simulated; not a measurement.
{"formula": "TaCo2", "space_group": "P6_3/mmc", "property": "phonon-limited electrical resistivity", "method": {"name": "An attempt at harmonic phonons and their coupling to each spin's electrons by linear response in PBEsol, without spin–orbit coupling", "program": "dft", "known_error": "It leaves out magnons and disorder of the spins, and in our tests it gave 0.24 to 0.79 times the measured resistivities of seven magnets that are ordered at 300 K, and Fe's current a polarisation of 21%, against 77% measured in a film (arXiv:2412.20531)."}, "notes": ["It's in PBEsol since we don't run r²SCAN's linear response on magnets.", "The remaining notes are on the crystal's structure and ground state.", "r²SCAN puts the magnetic metals Cr, Fe and Co too low in energy beside many of their compounds, so one that has been made can seem unstable, most of all where that element is among its competing phases.", "r²SCAN can give a metal moments that are too large, or that the real one lacks, and can choose the wrong order."], "caution": "The crystal's structure or ground state is in some doubt; see the notes after the results.", "values": {"resistivity_300K_microohm_cm": null}, "structure": {"cell": {"a": 4.784, "c": 7.766}, "sites": [["Ta", "4f", "1/3", "2/3", 0.0584], ["Co", "2a", 0, 0, 0], ["Co", "6h", 0.8297, 0.6594, 0.25]], "relaxed_in": "r²SCAN", "starting_structure": "a calculated one from the Materials Project"}, "ground_state": {"method": "r²SCAN", "program": "dft", "energy_above_hull_meV_per_atom": 38, "magnetic_order": "ferromagnetic", "kind_of_order_is_decided_in_this_method": false}, "notes_on_the_results": {"notes": ["No value is given. PBEsol loses its moments, so the response would be of another state than the ground state's. Either state may be the real one.", "The remaining notes are on the crystal's structure and ground state.", "Another structure of this formula, one built by analogy in space group I4/mmm, lies 16 meV per atom below the crystal.", "The magnetic order is undecided, since the lowest states are too close to rank with confidence."]}, "run_times": {"this_property": ["PBEsol single point, 3 runs (12 atoms): from 9 s (847 k-points) to 29 s (847 k-points, spin-polarised) on 4 vCPUs (Intel Xeon), summing to 52 s.", "PBEsol relaxation (12 atoms, 320 k-points, spin-polarised, 8 steps): 1.7 min on 4 vCPUs (Intel Xeon Platinum 8259CL).", "Together these used 10 vCPU-minutes."]}}